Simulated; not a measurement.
{"formula": "SrCuMnS3", "space_group": "P2_1/m", "property": "magnetocrystalline anisotropy and orbital moments", "method": {"name": "r²SCAN with spin–orbit coupling, in the projected form, by second variation, summed by tetrahedra", "program": "dft", "known_error": "On 20 ferromagnetic metals in our tests, given their measured structures and orders, it had the measured easy direction for 16 and the anisotropy constant within a factor of two for 10, but another order can reverse its sign. r²SCAN has no unique form for spins that can tilt. On 60 random magnets with small cells, in the DFT code but with smearing, older PAW data and coarser k-meshes, the spin–orbit part in its multicollinear form, which we trust less, differed from the projected form's by a median of 21%, and had the other sign for 6. In the projected form, second variation came within 10% of self-consistent runs for 56 of the 58 of those that had both."}, "notes": ["In the calculated order, spins are opposed in all of the Mn–Mn pairs at 3.63 Å and in none at 3.83 Å. The real crystal's pattern can be another.", "The anisotropy is for 0 K, and includes the dipolar energy. We haven't tested the orbital moments against measurements.", "An element's sites are numbered as they come in the structure.", "The remaining notes are on the crystal's structure and ground state.", "Without a U, r²SCAN can turn an insulating sulfide or selenide with moments into a metal, as r²SCAN did GaV₄S₈ in our tests, though most such metals had no gap in HSE06 either.", "r²SCAN can give a metal moments that are too large, or that the real one lacks, and can choose the wrong order."], "values": {"anisotropy_constant_MJ_per_m3": 0.082, "anisotropy_energy_meV_per_magnetic_atom": 0.061, "easy_axis": "b", "hard_axis": "[0.42 0 1]", "direction_is_clear_of_the_k_point_error": true, "orbital_moments_μB": {"spins along b": {"Mn": -0.003, "S3": -0.002}, "spins along [1 0 −0.09]": {"Mn": -0.004, "S3": -0.001}}}, "structure": {"cell": {"a": 7.751, "b": 3.832, "c": 8.38, "beta": 107.5}, "sites": [["Sr", "2e", 0.2048, 0.25, 0.2433], ["Cu", "2e", 0.0861, 0.25, 0.5918], ["Mn", "2e", 0.6736, 0.25, 0.1499], ["S", "2e", 0.1076, 0.25, 0.8675], ["S", "2e", 0.5485, 0.25, 0.8556], ["S", "2e", 0.7628, 0.25, 0.4532]], "relaxed_in": "r²SCAN", "starting_structure": "a calculated one from the Alexandria database"}, "ground_state": {"method": "r²SCAN", "program": "dft", "energy_above_hull_meV_per_atom": 63, "magnetic_order": "antiferromagnetic"}, "notes_on_the_results": {"notes": ["Spin–orbit coupling is added to the collinear state by second variation. In r²SCAN the spin moments within atomic spheres are Mn ±3.76, S1 ±0.03, S2 ±0.08, S3 ±0.04 μB.", "The easiest direction is b. Spins along [1 0 −0.09] cost 0.061 meV per magnetic atom more, and along [0.42 0 1], the hardest, 0.370. The barrier between the first two is K = 0.082 MJ/m³, to within about 0.024 from the k-points and how they are summed.", "In meV per magnetic atom, the energy along [1 0 −0.09] less that along b is made of +0.007 from spin–orbit coupling in second variation with smearing, +0.013 from removing the smearing and +0.040 from the dipolar fields between the atoms (without a sample's shape). Half the change in each element's spin–orbit energy is Sr +0.003, Cu −0.007, Mn −0.003, S +0.013. That splits what two elements cause together equally between them, and would add up to the first part if second order were exact. The shares leave out what removing the smearing adds, so they are at best a rough guide to which element causes the anisotropy.", "Orbital moments are means over a site's atoms, projected on orthogonalised (Löwdin) atomic orbitals, in second variation, and positive where parallel to the atom's spin.", "The dipolar part is summed over the spin density of the run without spin–orbit coupling. It leaves out each atom's field on itself, taking an atom to be all the points that lie nearest to it. With touching spheres as the atoms, it would be +0.039 meV per magnetic atom, in place of +0.040.", "In its projected form, r²SCAN sees the spin density only along the direction that is being tested, so a tilt of the spins away from that direction has no exchange field.", "The finest k-mesh has 1,440 points. The directions' energies are summed on it by tetrahedra, which have no smearing but converge more slowly with the k-mesh. The density, the spin and orbital moments and the elements' shares have a Gaussian smearing of 0.1 eV. The PAW data and the cutoff, of 528 eV, are the defaults of the DFT code."]}, "run_times": {"this_property": ["r²SCAN single point (12 atoms, 180 k-points, spin-polarised): 24 s on 8 vCPUs (Intel Xeon).", "NumPy and SciPy, dipolar sum over the spin density: 4 s on 8 vCPUs (Intel Xeon).", "r²SCAN single point with force-theorem magnetic anisotropy, continued from the converged state (12 atoms, 180 k-points, 1,440-point k-mesh for the non-self-consistent bands, spin-polarised): 3.4 min on 8 vCPUs (Intel Xeon).", "Together these used 31 vCPU-minutes."]}}